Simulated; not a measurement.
{"formula": "InGaO3", "space_group": "R-3", "property": "point defect", "of": {"defect": "Si on Ga's site"}, "method": {"name": "DD-RSH-CAM supercell at one k-point, with the atoms held where r²SCAN left them after a search in PBEsol, and corrected for its size", "program": "VASP 6.6.1, with our DFT code for the band gap and the permittivities, and pydefect 0.10.1 for the correction", "known_error": "Seventeen donors' levels were 0.19 eV from measured ones on average, but the six deeper than 0.1 eV were 0.4 off and the worst 1.7."}, "notes": ["Charges from +1 to −1 were calculated, in a supercell of 80 atoms whose images lie 10.5 Å apart. There, at one mean-value k-point, away from Γ, VASP relaxed eight defect structures with PBEsol, and then, with r²SCAN, the best at each charge that the defect held. A relaxation stops, often at its first step in the second functional, once it is predicted to gain under 4 meV more in the first or 8 meV in the second, and that gain is counted. One that runs out of steps may have up to 50 meV left. The size correction (after Kumagai and Oba) uses a static permittivity of 12.1 to 16.2 by axis.", "Only the nearest neighbours are listed, so longer bonds may be left out.", "The remaining notes are on the crystal's structure and ground state.", "The gap of an oxide of Zn, Cd, In or tetravalent Sn in r²SCAN is often half the real one."], "caution": "Some of these results are doubtful; see the notes after them.", "values": {"host_band_gap_eV": 4.49, "stable_charges": [1, 0], "transition_levels": [{"charges": "+1/0", "above_valence_band_eV": 4.47, "below_conduction_band_eV": 0.02, "kind": "shallow donor"}]}, "structure": {"cell": {"a": 5.226, "c": 14.113}, "sites": [["In", "6c", 0, 0, 0.1382], ["Ga", "6c", 0, 0, 0.3504], ["O", "18f", 0.0223, 0.3797, 0.9216]], "relaxed_in": "r²SCAN", "starting_structure": "a calculated one from the Alexandria database"}, "ground_state": {"method": "r²SCAN", "program": "our DFT code", "energy_above_hull_meV_per_atom": 44, "magnetic_order": "none"}, "notes_on_the_results": {"notes": ["VASP then ran DD-RSH-CAM on two of the defect's structures and on the perfect cell, with the atoms held. Those are the states that were stable in r²SCAN or might become so, and the hybrid hasn't tested any other charge. The valence-band top is the perfect cell's highest level, moved by r²SCAN's step from its k-point to the true top, and the gap of 4.5 eV is DD-RSH-CAM's by our DFT code. DD-RSH-CAM's share of exact exchange falls from 100% at short range to 23% at long range, which is the inverse of the crystal's electronic permittivity, and is half way between at 0.3 Å.", "As the Fermi level rises through the gap, the defect's charge goes from +1 to 0. (+1/0) is shallow: no deeper state of its electron was found, and a hydrogen-like model with a calculated band mass of 0.22 free-electron masses binds it by roughly 0.017 eV. No negative state was found to be stable in the gap.", "Counting from the valence-band top, the study from r²SCAN's energies, in HSE06's gap of 3.4 eV, has (+1/0) shallow, about 0.017 eV from the conduction-band bottom by a hydrogen-like model.", "At a charge of +1, it has 6 O at 1.79 to 1.89 Å, where Ga had 6 O at 1.95 to 2.07 Å.", "In DD-RSH-CAM some of the charge is in a band at a charge of 0, so that state is left out.", "At a charge of −1 the extra electrons spread widely from each of the search's usual starting structures that settled in PBEsol, whose conduction band lies too low. So four distorted starting structures were relaxed again at a k-point where that band lies 1.01 eV higher. None gave a settled structure with those electrons localised in the gap. A DX centre isn't ruled out.", "These further numbers aren't settled. A state at a charge of 0 isn't counted, since some of the charge is in a band. If it is counted, then by DD-RSH-CAM's own states, at +1 and 0, (+1/0) lies 0.44 eV inside the conduction band. The energy of so spread an electron depends on the cell. At its one k-point, the perfect crystal's lowest empty level lies 1.11 eV above the conduction-band bottom, and the electron gains up to 0.43 eV by exchange with itself.", "A shallow level's depth isn't the hybrid's own, since the model takes its mass and permittivity from the study in r²SCAN. In our tests on nine oxides of Zn, Cd or main-group metals, DD-RSH-CAM's gap was always wider than the measured one, by 0.7 eV on average. So this gap may be too wide, and levels may lie nearer one edge or both than is given.", "The remaining notes are on the crystal's structure and ground state.", "The crystal lies 44 meV per atom above another structure of this formula, a measured one (COD 4031807) in space group P6_3/mmc."]}, "run_times": {"this_property": ["Our DFT code, r²SCAN DFPT permittivity and Born charges with their ground state (10 atoms, 5×5×5 k-mesh, further k-points of its own for the field's response): 16 s on 16 vCPUs (AMD EPYC).", "Our DFT code, RPA@r²SCAN dielectric matrix at one q-point with its ground state (10 atoms, 4 k-points, 999 empty bands, 150 eV screening cutoff): 11 s on 16 vCPUs (AMD EPYC).", "Our DFT code, DD-RSH-CAM single point (10 atoms, 98 k-points): 38 s on 16 vCPUs (AMD EPYC).", "Our DFT code, DD-RSH-CAM's screened stand-in single point with band energies (10 atoms, 98 k-points, bands at 3 k-points): 53 s on 16 vCPUs (AMD EPYC).", "Our DFT code, r²SCAN single point (10 atoms, 98 k-points): 7 s on 4 vCPUs (AMD EPYC).", "Our DFT code, HSE06 single point with band energies (10 atoms, 98 k-points, bands at 3 k-points): 50 s on 16 vCPUs (AMD EPYC).", "Our DFT code, r²SCAN single point with band energies (10 atoms, 196 k-points, bands at 4 k-points): 9 s on 4 vCPUs (AMD EPYC).", "Our DFT code, r²SCAN DFPT Γ-point phonons, permittivity and Born charges with their ground state (10 atoms, 5×5×5 k-mesh, further k-points of its own for the field's response): 31 s on 16 vCPUs (AMD EPYC).", "pydefect, finite-size charge corrections, 8 runs: 2 to 3 s each on 4 vCPUs (AMD EPYC), summing to 17 s.", "Its runs, timed or not, include those on the perfect crystal, and the semilocal search for the defect's structures."]}}